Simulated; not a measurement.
{"formula": "HfTi4Ir5", "space_group": "P4/mmm", "property": "optical response and colour of a metal", "method": {"name": "r²SCAN", "program": "dft", "known_error": "In our tests on 21 metals, its reflectance near 633 nm missed the measured one by 4 percentage points in the median, but by 19 to 28 in copper, TiN and AuAl₂, and in an earlier test by 38 in VN."}, "notes": ["The spectrum is that of independent particles, without local fields or spin–orbit coupling. The free electrons' damping isn't calculated, but taken as 0.1 eV. The transitions between bands are smeared by 0.1 eV, and their lifetimes, which would smooth peaks and dips, are left out.", "A reflectance is a flat surface's at normal incidence, and the colour is that of its mirror reflection in daylight. They and ε are means over polarisations. The film is free-standing and has that mean ε, and the sunlight is AM1.5G. The sphere is far smaller than the wavelength, and a value for a range is a mean over photon energy.", "The lowest plasmon is taken as the first energy at which ε₁ rises through zero with an ε₂ under 2, or under 5 if that zero is sharp. The strongest peak of energy loss can lie far higher. Over 8 eV ε₁ often grazes zero, so the plasmon can be many eV wide, and another zero could have counted. Its energy hasn't been tested against measurement."], "structure": {"cell": {"a": 2.963, "c": 17.451}, "sites": [["Hf", "1a", 0, 0, 0], ["Ti", "2g", 0, 0, 0.2055], ["Ti", "2g", 0, 0, 0.4014], ["Ir", "1d", 0.5, 0.5, 0.5], ["Ir", "2h", 0.5, 0.5, 0.1137], ["Ir", "2h", 0.5, 0.5, 0.3003]], "relaxed_in": "r²SCAN", "starting_structure": "a calculated one from the Alexandria database"}, "values": {"unscreened_plasma_energy_of_free_electrons_eV": 4.71, "least_unscreened_plasma_energy_over_polarisations_eV": 4.64, "polarisation_of_plasmon_and_onset": "none, as they are those of the mean ε", "lowest_plasmon_eV": 13.22, "interband_onset_eV": null, "reflectance_percent": {"450 nm": 54, "550 nm": 56, "633 nm": 53, "650 nm": 52}, "permittivity_at_633_nm": {"ε1": 16, "ε2": 25}, "interband_ε2": {"0.5 eV": 58, "0.75 eV": 22, "1 eV": 17, "1.25 eV": 20, "1.5 eV": 20, "2 eV": 26, "3 eV": 22, "5 eV": 15}, "colour_CIELAB": {"L*": 79, "a*": -2, "b*": 1, "C*": 2}, "sunlight_absorbed_by_an_opaque_piece_percent": 43, "daylight_through_a_10_nm_film_percent": 14, "width_of_hyperbolic_range_eV": 0.0, "absorption_of_a_small_sphere_in_water_um2_per_um3": {"400 to 700 nm": 8.7, "700 to 1350 nm": 5.0}, "mean_interband_ε2_from_800_to_2500_nm": 23}, "ground_state": {"method": "r²SCAN", "program": "dft", "energy_above_hull_meV_per_atom": 43, "magnetic_order": "none"}, "notes_on_the_results": {"notes": ["The free electrons' plasma energy is 4.71 eV (4.6 across c and 4.8 along c). The mean ε₁ first rises through zero at 1.04 eV, but with an ε₂ of 19 that is too damped to count as a plasmon. The lowest zero that is sharp, or has little loss, is the plasmon at 13.22 eV.", "Up to 8 eV, the mean ε₂ of the transitions between bands has a local peak of 33 at 2.2 eV. It is already over 1 at 0.3 eV, the lowest energy that is looked at, so no onset is given. A clear window, in which it stays under 1 just above the plasmon, is looked for only where the plasmon lies under 5 eV.", "At 633 nm, depending on the polarisation, it reflects 55% across c and 50% along c, a contrast of 5 points.", "The absorption of a small sphere of it in water has no strong, clear peak between 0.5 and 5 eV, but rises to 36 μm² per μm³ by 5 eV. The sphere's plasmon needs ε₁ near −3.5 and a small ε₂.", "From 2.51 eV to 4.14 eV, ε₁ is negative for one polarisation and positive for another, and that is the widest of several such stretches. But to count as hyperbolic it has to be larger in size than ε₂ in both, and no such range is 0.05 eV wide. Within that stretch it comes nearest at 3.54 eV, where ε is −5.7 + 20i across c and 7.3 + 25i along c."]}, "run_times": {"this_property": ["r²SCAN single point with independent-particle optics (10 atoms, 484 k-points, 242-point k-mesh for the optics, 180 bands, k·p interpolation between the k-points): 2.2 min on 4 vCPUs (AMD EPYC)."]}}